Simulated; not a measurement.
{"reaction": "SiF3(StBu) → SiF3 + StBu", "what": "Loss of StBu from (tert-butanethiolato)trifluorosilane as a radical, in the gas", "ligands": {"StBu": "tert-butanethiolato"}, "about": "Each species is calculated as one uncharged molecule in vacuum, in its lowest form found, whatever its form in a real solid, liquid or vapour. Molecules are chosen to fill series, and some have never been made.", "series": ["Loss of X from SiF3X as a radical, in the gas", "Loss of StBu from Si(StBu)Z3 as a radical, in the gas"], "method": {"program": "The DFT code, in Gaussian basis sets, with all electrons and scalar relativity (X2C).", "structures": "Shapes, conformers and spins were searched with the learned potential OrbMol-v2. The lowest few of each spin were then relaxed in PBE0-D3(BJ), which also gave the harmonic vibrations. That used x2c-TZVPPall on C and H, and the energies' basis on other atoms.", "energies": "Single points on those structures, each with a search for lower electronic states, in x2c-TZVPPall (quadruple zeta from K on) with added diffuse functions, and with no counterpoise correction. Open shells are unrestricted, and so is a singlet where that lowers it. Each species has the spin that is lowest in ωB97M-V, which is the main method. ωB97M(2) is a double hybrid.", "CCSD(T)": "On restricted Hartree–Fock orbitals, in x2c-TZVPPall, plus MP2's change on going to x2c-QZVPPall with added diffuse functions. Hf to Hg instead have cc-pwCVTZ-PP and cc-pwCVQZ-PP, with core potentials. The valence is correlated, with any shells just under it, and the rest is frozen. It isn't extrapolated to a complete basis.", "thermal_terms": "An ideal gas at 1 bar, of rigid rotors with PBE0-D3(BJ)'s unscaled harmonic vibrations. The entropy of modes under about 100 cm⁻¹ is damped by Grimme's formula. Only one conformer counts, so entropies and free energies of floppy molecules are rough. All the methods share these terms, and the spin–orbit shift.", "charges_and_bond_orders": "Intrinsic charges and spin populations come from the DFT code's own form of intrinsic atomic orbitals, and bond orders are Wiberg–Mayer indices in similar orbitals.", "spin_orbit_coupling": "Only degenerate radicals' first-order lowering is counted, from their PBE0 orbitals, or for a free atom from the DFT code's built-in PBE atom."}, "check_against_measurements": "This reaction counts as unchecked, as the check had too few cases like it. On 36 measured main-group bond enthalpies (nearly all to H, halogens or alkyls, and none of them to Ga or In), ωB97M-V is off by a mean of 10 kJ/mol (3.1%), and passes the marks that were set beforehand.", "check_of_the_search": "Of 139 random reactions that were searched again, with 2.5 times the effort and other random starts, 0 of 263 species and 2 of 32 saddles came out over 4 kJ/mol lower. The largest fall in a barrier was 41 kJ/mol (13%). The reaction enthalpies moved by a mean of 0.1 kJ/mol (0.04%). That leaves out 1 whose repeat hadn't ended.", "products_less_reactants": {"enthalpy_at_298_K_kJ_per_mol": {"ωB97M-V": 401.9, "PBE0-D3(BJ)": 383.5, "r²SCAN-D4": 378.5, "ωB97M(2)": 395.7, "CCSD(T)": 393.3}, "agreement": "The 5 values agree on its sign. They span 23 kJ/mol, or 6% of ωB97M-V's.", "its_parts_kJ_per_mol": {"ωB97M-V electronic energy": 412.8, "spin–orbit shift": -2.2, "PBE0-D3(BJ) zero-point energy": -10.5, "heating to 298 K": 1.8}, "PBE0-D3(BJ)_entropy_at_298_K_J_per_mol_K": 178, "ωB97M-V_Gibbs_energy_at_1_bar_kJ_per_mol": {"298 K": 349, "500 K": 311, "700 K": 273}, "D3(BJ)_dispersion's_part_of_PBE0's_value_kJ_per_mol": 13.5}, "the_broken_bond_in_PBE0-D3(BJ)": {"ligand": "StBu", "distances_Å": {"Si–S": 2.079}, "bond_order": 1.03, "relaxed_force_constant_N_per_m": 290, "ligand's_intrinsic_charge_e": -0.15, "ligand's_Bader_charge_e": -0.64, "electronic_energy_to_part_the_unrelaxed_fragments_kJ_per_mol": 397, "their_relaxation_afterwards_kJ_per_mol": {"the rest": -1, "the ligand": -3}}, "ceilings_on_the_rate": {"method": "A rough ceiling, as no path was searched: the equilibrium constant, times the rate at which the two products would rejoin if every collision of hard spheres 5 Å across did so, and at most kT/h. A barrier to rejoining, a change of spin or the need to line up makes the real rate lower, perhaps by powers of ten. It's the forward rate alone, in the high-pressure limit, so a small molecule at a reactor's pressure can be far slower, and a surface far faster. The rates aren't checked against measurements, and an error of 10 kJ/mol changes one 8-fold at 300 °C. The methods share their entropies, whose error can be tenfold too, and isn't in the spread.", "200 °C": {"log10_of_the_rate_per_s": {"ωB97M-V": -25.1, "PBE0-D3(BJ)": -23.1, "r²SCAN-D4": -22.5, "ωB97M(2)": -24.4, "CCSD(T)": -24.2}, "spread_across_methods_in_powers_of_ten": 2.6, "in_ωB97M-V": {"set_by": "the products' parting", "ΔH_kJ_per_mol": 400, "log10_of_the_prefactor_of_exp(−ΔH/RT)_per_s": 19.1}}, "300 °C": {"log10_of_the_rate_per_s": {"ωB97M-V": -17.3, "PBE0-D3(BJ)": -15.7, "r²SCAN-D4": -15.2, "ωB97M(2)": -16.8, "CCSD(T)": -16.6}, "spread_across_methods_in_powers_of_ten": 2.1, "in_ωB97M-V": {"set_by": "the products' parting", "ΔH_kJ_per_mol": 399, "log10_of_the_prefactor_of_exp(−ΔH/RT)_per_s": 19.1}}, "400 °C": {"log10_of_the_rate_per_s": {"ωB97M-V": -11.9, "PBE0-D3(BJ)": -10.5, "r²SCAN-D4": -10.1, "ωB97M(2)": -11.4, "CCSD(T)": -11.2}, "spread_across_methods_in_powers_of_ten": 1.8, "in_ωB97M-V": {"set_by": "the products' parting", "ΔH_kJ_per_mol": 398, "log10_of_the_prefactor_of_exp(−ΔH/RT)_per_s": 19.0}}}, "species": [{"species": "SiF3(StBu)", "name": "(tert-butanethiolato)trifluorosilane", "formula": "C4H9F3SSi", "spin": "singlet", "starts_relaxed": {"by the learned potential": 24, "by DFT, until clearly higher": 2}, "in_PBE0-D3(BJ)": {"bonds_to_the_centre": [{"ligand": "F", "count": 3, "distances_Å": {"Si–F": 1.58}, "bond_order": 0.66, "relaxed_force_constant_N_per_m": 557, "ligand's_intrinsic_charge_e": -0.55}, {"ligand": "StBu", "count": 1, "distances_Å": {"Si–S": 2.079}, "bond_order": 1.03, "relaxed_force_constant_N_per_m": 290, "ligand's_intrinsic_charge_e": -0.15}], "angles_degrees": {"F–Si–F": [105, 107, 108], "F–Si–S": [108, 114, 115]}, "centre's_charge_e": {"intrinsic": 1.79, "Bader": 3.19}, "dipole_moment_D": 3.35, "highest_filled_level_eV": -7.69, "orbital_gap_eV": 7.29, "zero_point_energy_kJ_per_mol": 351.3, "entropy_at_298_K_J_per_mol_K": 435, "strongest_harmonic_infrared_bands_[cm⁻¹,km/mol]": [[579, 56], [859, 263], [953, 146], [975, 160], [1186, 60]], "atoms_Å": "Si 0.000 0.000 0.000; F -0.394 0.182 1.519; F -0.241 -1.529 -0.308; F -1.029 0.809 -0.875; C 2.680 -1.488 1.121; C 2.998 -0.025 0.867; C 2.852 0.800 2.134; C 4.402 0.119 0.294; S 1.904 0.691 -0.468; H 2.711 -2.070 0.200; H 1.700 -1.620 1.582; H 3.421 -1.897 1.813; H 1.845 0.729 2.545; H 3.074 1.851 1.946; H 3.554 0.430 2.887; H 4.522 -0.471 -0.615; H 4.632 1.161 0.065; H 5.125 -0.233 1.034"}}, {"species": "SiF3", "name": "silicon trifluoride", "formula": "F3Si", "spin": "doublet", "⟨S²⟩_in_ωB97M-V": 0.751, "starts_relaxed": {"by the learned potential": 16, "by DFT, until clearly higher": 3}, "in_PBE0-D3(BJ)": {"bonds_to_the_centre": [{"ligand": "F", "count": 3, "distances_Å": {"Si–F": 1.581}, "bond_order": 0.73, "relaxed_force_constant_N_per_m": 555, "ligand's_intrinsic_charge_e": -0.54}], "angles_degrees": {"F–Si–F": [108]}, "centre's_charge_e": {"intrinsic": 1.63, "Bader": 2.55}, "centre's_intrinsic_spin_population": 0.83, "dipole_moment_D": 1.11, "highest_filled_level_eV": -7.92, "orbital_gap_eV": 4.48, "zero_point_energy_kJ_per_mol": 22.1, "entropy_at_298_K_J_per_mol_K": 283, "strongest_harmonic_infrared_bands_[cm⁻¹,km/mol]": [[282, 20], [399, 58], [826, 75], [954, 371]], "atoms_Å": "Si 0.000 0.000 0.000; F -1.015 0.765 0.940; F -0.079 0.652 -1.438; F 1.459 0.234 0.562"}}, {"species": "StBu", "name": "tert-butanethiyl radical", "formula": "C4H9S", "smiles": "CC(C)(C)[S]", "spin": "doublet", "⟨S²⟩_in_ωB97M-V": 0.753}], "run_times": ["search over shapes, conformers and spins, with the learned potential OrbMol-v2, 3 runs (4 to 18 atoms): 17 to 39 s each on 4 vCPUs (AMD EPYC).", "PBE0-D3(BJ) relaxations and vibrations, in the DFT code (18 atoms): 151 s on 8 vCPUs (AMD EPYC).", "single points in four functionals, with PBE0's charges and bond orders, in the DFT code (18 atoms): 72 s on 8 vCPUs (AMD EPYC).", "PBE0-D3(BJ) relaxations and vibrations, in the DFT code, 2 runs (4 to 14 atoms): 34 to 130 s each on 4 vCPUs (AMD EPYC).", "single points in four functionals, with PBE0's charges and bond orders, in the DFT code, 2 runs (4 to 14 atoms): 13 to 138 s each on 4 vCPUs (AMD EPYC).", "CCSD(T) in a triple-zeta basis, and MP2 in a quadruple-zeta one, in the DFT code, 2 runs (14 to 18 atoms): 287 to 481 s each on 16 vCPUs (AMD EPYC).", "CCSD(T) in a triple-zeta basis, and MP2 in a quadruple-zeta one, in the DFT code (4 atoms): 16 s on 4 vCPUs (AMD EPYC).", "PBE0-D3(BJ) single points of the two unrelaxed fragments, in the DFT code (14 atoms): 12 s on 4 vCPUs (AMD EPYC)."]}